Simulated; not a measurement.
{"material": "amorphous B₃₇Si₃₂Y₃₁ oxynitride with 50% N", "nominal_atomic_percent": {"B": 15.89, "N": 28.52, "O": 28.52, "Si": 13.75, "Y": 13.32}, "how_its_cells_were_made": "The learned potential PET-MAD-S 1.6 cooled 6 melts of about 100 atoms (starting temperature 3900 to 4500 K) at 110 to 120 K/ps, with its pressure corrected to DFT's, to 45% of their starting temperature, and then to 300 K in a few ps. VASP, in r²SCAN+rVV10 without spin, then relaxed each glass's atoms and volume at 0 K. Springs kept the hot anions from pairing. So fast a quench leaves more disorder than a real glass has, and the composition may really crystallise or unmix.", "caution": "Some of these results are doubtful; see the notes after them.", "cells": 6, "density": {"method": "The volume that VASP's r²SCAN+rVV10 gave after the learned potential's quench.", "known_error": "It was 4% from the measured density (root mean square) in 45 oxide glasses and dense films.", "g_per_cm3": 3.53}, "thermal_conductivity": {"method": "Calculated by the harmonic theory of Allen and Feldman, in r²SCAN+rVV10 without spin, by our plane-wave PAW DFT code. That relaxed each cell's atoms again at its volume, to 0.003 eV/Å, and found its force constants by perturbation theory, at 500 eV and Γ. They were interpolated to 4×4×4 wavevectors, with the long-ranged forces of the Born charges. A mode's diffusivity sums its couplings to the others by the heat flux, and we gave that sum's delta function a Gaussian's standard deviation of 1.5 to 1.6 meV, which is four spacings of the lower half of the modes. The modes have Bose–Einstein statistics, and the structure is frozen at every temperature. Anharmonicity, the long free paths of sound waves, any electrons' heat and a film's interfaces are left out.", "known_error": "It usually reads low, and it failed its check on films. For about 55 bulk oxide glasses at room temperature, it gave a median 0.8 of the measured value, and 0.65 to 1.1 for eight in ten. About a quarter of those were measured as diffusivities, which we multiplied by our own heat capacities. For 19 oxide and nitride films the median was 0.8 too, but that range was 0.5 to 1.6, and it predicted the changes between one laboratory's films no better than assuming none. In–Zn and In–Ga–Zn oxides read 0.45 to 0.75, and no oxide of Hf or Zr could be checked. Other temperatures are nearly unchecked, and the cold values can be much lower still, as Si₃N₄'s was at 100 K.", "numerical_tests": "In tests on three to fourteen oxide cells each, other k-points, a higher cutoff or HSE06 moved the value at 300 K by under 2%. Twice the atoms moved Al₂O₃'s by 2%, and SiO₂'s by −1 ± 8%. VASP's force constants, with our own sum, agreed within 3% in two cells.", "at_300_k_w_per_m_k": 0.714, "its_standard_error_over_the_cells": 0.009, "by_cell_at_300_k_w_per_m_k": {"1": 0.698, "2": 0.706, "3": 0.736, "4": 0.741, "5": 0.72, "6": 0.681}, "thermal_diffusivity_at_300_k_mm2_per_s": 0.348, "by_temperature_w_per_m_k": {"100 K": 0.369, "150 K": 0.503, "200 K": 0.596, "250 K": 0.663, "300 K": 0.714, "400 K": 0.782, "500 K": 0.824, "600 K": 0.852}}, "minimum_thermal_conductivity": {"method": "Cahill and Pohl's formula, for comparison, with the speeds of sound from Voigt's averages of VASP's r²SCAN+rVV10 elastic constants. For those a learned potential proposed how the ions follow a strain.", "known_error": "For about 75 oxides and nitrides, the value at 300 K was a median 1.0 times the measured one, and 0.7 to 1.6 for eight in ten. Such cells' Young's moduli average about a fifth under the measured ones, so the speeds are probably a tenth low.", "longitudinal_and_transverse_speeds_km_per_s": [6.49, 3.47], "at_300_k_w_per_m_k": 1.2, "at_high_temperature_w_per_m_k": 1.4}, "thermodynamics": {"method": "Our harmonic sums over the same r²SCAN+rVV10 modes of our DFT code, at constant volume.", "known_error": "They weren't checked against measurements. They leave out anharmonicity, expansion, the glass transition and the configurational entropy.", "heat_capacity_j_per_g_k": {"100 K": 0.211, "150 K": 0.329, "200 K": 0.428, "250 K": 0.511, "300 K": 0.58, "400 K": 0.684, "500 K": 0.754, "600 K": 0.802}, "vibrational_entropy_at_300_k_j_per_k_and_mole_of_atoms": 14.4, "zero_point_energy_mev_per_atom": 103.0}, "vibrations": {"method": "Our sums over the same harmonic r²SCAN+rVV10 modes and Allen–Feldman diffusivities of our DFT code, with the cells pooled. A participation ratio is 1 where all atoms share a mode's energy equally.", "known_error": "They weren't checked against measurements. In four cells of various glasses, VASP's wavenumbers agreed within about 5 cm⁻¹ (root mean square). So small a cell describes the lowest band poorly, and overstates a localised mode's participation ratio.", "columns": ["per cent of the modes", "their mean diffusivity in mm²/s", "per cent of the conductivity at 300 K", "their mean participation ratio at Γ", "per cent of the infrared intensity at Γ, by the Born charges of every cell"], "by_wavenumber_per_cm": {"0 to 100": [5.2, 0.754, 18.6, 0.17, 0.5], "100 to 200": [13.7, 0.492, 30.6, 0.28, 2.9], "200 to 300": [13.0, 0.36, 19.8, 0.38, 5.8], "300 to 400": [11.0, 0.275, 11.5, 0.37, 4.7], "400 to 500": [9.9, 0.251, 8.2, 0.35, 5.7], "500 to 600": [8.5, 0.211, 5.0, 0.31, 5.8], "600 to 700": [7.0, 0.143, 2.2, 0.23, 4.8], "700 to 800": [6.4, 0.125, 1.4, 0.19, 6.2], "800 to 900": [6.0, 0.144, 1.2, 0.17, 11.8], "900 to 1000": [5.1, 0.139, 0.8, 0.14, 9.2], "1000 to 1100": [4.0, 0.119, 0.4, 0.11, 7.9], "1100 to 1200": [2.9, 0.087, 0.2, 0.08, 7.8], "1200 to 1300": [3.1, 0.119, 0.2, 0.07, 9.1], "1300 to 1400": [2.3, 0.144, 0.1, 0.07, 8.7], "1400 to 1500": [0.8, 0.104, 0.0, 0.04, 2.4], "1500 to 1600": [0.1, 0.032, 0.0, 0.03, 0.4], "1700 to 1800": [0.2, 0.051, 0.0, 0.02, 1.6], "1800 to 1900": [0.6, 0.056, 0.0, 0.02, 3.7], "1900 to 2000": [0.2, 0.025, 0.0, 0.02, 0.9]}}, "dielectric_response": {"method": "Perturbation theory in r²SCAN+rVV10 by our DFT code, on a shifted 2×2×2 mesh, with the ions' part from the harmonic modes at Γ. One soft mode can dominate that part in a cell, so these are medians over every cell.", "known_error": "These weren't themselves checked against measurements. In 356 oxide cells both constants were a median 2% above those of a method in VASP, whose static constant erred by about 25% against measured oxides. That one was 1.6 to 1.8 times too high for five of nine films with much La or Zr, and only 0.4 to 0.6 of the four highest measured constants, those of Nb₂O₅, SrTa₂O₆, LaLuO₃ and a bismuth borate.", "electronic_dielectric_constant": 3.69, "static_dielectric_constant": 10.9, "mean_born_charges_e": {"B": 1.98, "N": -2.32, "O": -2.05, "Si": 3.19, "Y": 3.7}}, "notes_on_the_results": {"caution": ["In these cells, as last relaxed in r²SCAN+rVV10 by our DFT code, boron has only two neighbours within 2 Å at 17 of 95 sites. The learned potential's fast quench often leaves such atoms, which a real glass needn't have. In r²SCAN+rVV10, cells with them typically have a harmonic mode at 1,800 to 2,100 cm⁻¹, which cells without them lack."]}, "run_times": ["r²SCAN+rVV10 relaxation, perturbation theory with a field and Allen–Feldman sums in our DFT code, 6 runs (98 to 100 atoms): 300 to 431 s each on 16 vCPUs (AMD EPYC)."]}